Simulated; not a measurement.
{"formula": "La2MnO2Se2", "space_group": "P-4m2", "property": "relaxed structure and formation energy", "method": {"name": "r²SCAN", "program": "dft", "known_error": "On compounds other than oxides and halides in our tests, it missed measured formation enthalpies by 0.06 eV per atom and volumes by 1.6% on average. Its competing phases and elements may have used any of our builds. Put on one zero, their energies agreed within 0.13 meV per atom in nine of ten, but about one magnetic run in fifty ended in another state."}, "notes": ["A learned potential took the relaxation's first steps, and DFT finished it. No distortion of lower symmetry was looked for, except any that an order of spins or orbitals brings, so the crystal may be unstable against one.", "The hull is built from a list of measured and predicted phases of these elements, in the same method. Most of those were relaxed by a learned potential and then loosely by DFT, which in a few left the potential's cell as it was.", "In our tests the cohesive energies of 22 transition metals missed by 0.4 eV per atom on average, and a compound carries its elements' errors in proportion.", "A label such as O1 counts that element's sites, in the structure's order.", "Its gap is called direct or indirect in the zone of the magnetic cell, which is twice as large as the crystal's primitive cell and folds its bands.", "r²SCAN can choose the wrong magnetic order, or give one to a crystal that really has none."], "caution": "Some of these results are doubtful; see the notes after them.", "values": {"formation_energy_eV_per_atom": -2.718, "energy_above_hull_meV_per_atom": 0, "cohesive_energy_eV_per_atom": 5.84, "band_gap_eV": 2.46, "gap_is_direct": false, "least_direct_gap_eV": 2.48, "density_g_per_cm3": 5.81, "volume_Å3_per_atom": 21.34, "magnetic_order": "antiferromagnetic", "kind_of_order_is_decided_in_this_method": true, "net_moment_μB_per_formula_unit": 0.0, "dimensions_of_bonding": 3, "is_polar": false, "nearest_neighbours_Å": {"La–O": 2.37, "Mn–Se": 2.54}, "neighbours": {"La": "4 O at 2.37 Å and 4 Se at 3.37 Å [LaO₄Se₄ square antiprism]", "Mn": "4 Se at 2.54 Å [MnSe₄ tetrahedron]", "O1": "4 La at 2.37 Å", "O2": "4 La at 2.37 Å", "Se": "2 Mn at 2.54 Å (106° apart) and 4 La at 3.37 Å"}, "shortest_distances_of_other_pairs_Å": {"La–La": 3.78, "La–Mn": 3.88}, "lowest_mixture_of_other_formulas": [{"formula": "La2O2Se", "space_group": "P-3m1", "share_of_atoms": 0.714, "formation_energy_eV_per_atom": -3.395, "structure_is_from": "the Materials Project"}, {"formula": "MnSe", "space_group": "F-43m", "share_of_atoms": 0.286, "formation_energy_eV_per_atom": -0.94, "structure_is_from": "the Materials Project"}], "energy_above_that_mixture_meV_per_atom": -24}, "structure": {"cell": {"a": 4.052, "c": 9.099}, "sites": [["La", "2g", 0, 0.5, 0.3642], ["Mn", "1a", 0, 0, 0], ["O", "1c", 0.5, 0.5, 0.5], ["O", "1d", 0, 0, 0.5], ["Se", "2g", 0, 0.5, 0.831]], "relaxed_in": "r²SCAN", "before_relaxation": {"source": "a guess, made by putting other elements into another crystal's structure, and relaxing or resizing it with learned potentials", "space_group": "P-4m2", "cell": {"a": 4.025, "c": 9.25}, "sites": [["La", "2g", 0, 0.5, 0.3656], ["Mn", "1a", 0, 0, 0], ["O", "1c", 0.5, 0.5, 0.5], ["O", "1d", 0, 0, 0.5], ["Se", "2g", 0, 0.5, 0.8283]]}}, "notes_on_the_results": {"notes": ["Through its 4 O and 4 Se, La shares faces with 4 La, edges with 4 La and 2 Mn, and corners with 4 La and 4 Mn. Through its 4 Se, Mn shares edges with 4 La, and corners with 8 La and 4 Mn (Mn–Se–Mn 106°).", "The formation energy is relative to double hcp La, antiferromagnetic δ-Mn (lower in r²SCAN than its usual form), O₂ molecules and trigonal Se.", "The MnSe in the mixture lies 40 meV per atom below its usual form, which is in space group Fm-3m (COD 1541251).", "Another structure of this formula, one from the Materials Project in space group Pnma, lies 18 meV per atom above the crystal.", "The relaxed crystal is itself among the listed phases, one built by analogy with a form of Ce₂MnO₂Se₂.", "Without a U, the gap in r²SCAN of a compound with moments on an open d shell can be several times too narrow."]}, "run_times": {"relaxation_and_ground_state": ["The learned potential PET-OMat, first guess at the structure, which DFT may not use (7 atoms): 9 s on 4 vCPUs (AMD EPYC).", "r²SCAN single point, 9 runs (spin-polarised): from 9 s (7 atoms, 64 k-points, light settings) to 25 s (14 atoms, 147 k-points) on 4 vCPUs (AMD EPYC), summing to 2.1 min.", "r²SCAN relaxation, 2 runs (spin-polarised, 6 steps): 20 s (7 atoms, 64 k-points) and 27 s (14 atoms, 32 k-points) on 4 vCPUs (AMD EPYC).", "r²SCAN single point with band energies, 2 runs (14 atoms, 147 k-points, spin-polarised): 18 s (bands at 23 k-points) and 23 s (bands at 40 k-points) on 16 vCPUs (AMD EPYC).", "Together these used 23 vCPU-minutes."]}}